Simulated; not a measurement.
{"formula": "LaNiAuSi2", "space_group": "I-4m2", "property": "plasma frequency and Fermi velocity", "method": {"name": "r²SCAN", "program": "The DFT code and BoltzTraP2 26.3.1", "known_error": "In our tests on 28 metals, its plasma frequencies missed the measured ones by 13% in the median and were mostly too high, most of all in the magnets Fe and FeSn, at 1.7 and 2.6 times the measured."}, "notes": ["BoltzTraP2 interpolated the bands from 210 irreducible k-points. The sums over the Fermi surface are at 300 K, without spin–orbit coupling. The plasma frequency is Drude's, unscreened. All electrons are taken to have one mean free path λ, which isn't calculated. Correlations that make electrons heavier are left out."], "structure": {"cell": {"a": 4.228, "c": 10.012}, "sites": [["La", "2a", 0, 0, 0], ["Ni", "2c", 0, 0.5, 0.25], ["Au", "2d", 0, 0.5, 0.75], ["Si", "4e", 0, 0, 0.3787]], "relaxed_in": "r²SCAN", "starting_structure": "a calculated one from the Open Quantum Materials Database"}, "values": {"plasma_frequency_eV": 4.9, "rms_fermi_velocity_1e5_m_per_s": 6.23, "resistivity_times_mean_free_path_1e-16_ohm_m2": 13.0, "lowest_plasma_frequency_eV": 4.44, "highest_plasma_frequency_eV": 5.72, "resistivity_times_mean_free_path_along_best_axis_1e-16_ohm_m2": 9.71, "resistivity_times_mean_free_path_along_worst_axis_1e-16_ohm_m2": 15.7}, "ground_state": {"method": "r²SCAN", "program": "dft", "energy_above_hull_meV_per_atom": 63, "magnetic_order": "none"}, "notes_on_the_results": {"notes": ["The plasma frequency is 4.44 eV in the ab plane and 5.72 along c, with a root mean square of 4.90. On their own k-mesh, these sums have 0.42 states per eV and atom at the Fermi level.", "The resistivity times λ is 15.7 × 10⁻¹⁶ Ω m² in the ab plane and 9.71 along c, with a harmonic mean of 13.0."]}, "run_times": {"this_property": ["r²SCAN single point with band energies, 3 runs (5 atoms, 512 k-points): from 14 s (bands at 89 k-points) to 28 s (bands at 320 k-points) on 4 vCPUs (AMD EPYC), summing to 62 s.", "BoltzTraP2, band interpolation and Boltzmann transport, 2 runs (5 atoms, 3 bands): 8 s (89 irreducible k-points) and 8 s (210 irreducible k-points) on 4 vCPUs (AMD EPYC).", "Together these used 5.2 vCPU-minutes."]}}